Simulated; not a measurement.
{"formula": "SmCoB5O10", "space_group": "P2_1/c", "property": "orbital make-up of the electronic states", "method": {"name": "r²SCAN+U (U = 2.3 eV on Co), with Löwdin's projections of the states", "program": "our DFT code", "known_error": "In our tests on eleven compounds of Cr to Ni, VASP's U, which acts on other orbitals than our DFT code's, gave the d states 1 to 9 points more of the valence edge, in one made the lowest empty state another band's, and moved the d states' centre up by up to 0.4 eV and the anion's p down by up to 0.6 in the five where those were compared, while another choice of orbitals often changes a share by 10 to 60% of itself."}, "notes": ["Our DFT code projects the states on free atoms' orbitals, made orthogonal by Löwdin's method, and our own script averages over energy, so counts and shares are approximate.", "A shell's centre is the mean energy of the middle 80% of its filled states, over all its element's atoms, and its marks are the means around their 10% and 90% points. Its count includes its share of the bonds, so a formally empty shell has one too.", "What a shell has below the lowest energy that is counted, as in the 2s bands of N, O and F, is left out, so its count can be short.", "Energies are from the valence-band top, and states are counted down to −12 eV. A shell may have gaps between its marks, so its centre is a mean and needn't be a level. Weight in a distant band can pull a mark far out, and the centre too.", "The U lowers the filled states of the shell that it acts on and raises the empty ones, so these figures depend on its size.", "The shares of the highest filled and the lowest empty state are means over any states that are degenerate with them. Those within 0.3 eV can differ, since a flatter band nearby can outweigh that state.", "The rest of the states lies in shells that aren't named, such as most elements' outer s, or in no orbital, as between the atoms. Most metals' empty p shells aren't projected on, so their neighbours' counts and shares take in part of that weight.", "The d shell of Sm is wide enough to take in part of the neighbours' states, so its weight in the filled states can be too high.", "The remaining notes are on the crystal's structure and ground state.", "Sm is calculated as trivalent, with its 4f electrons held in the core, so their moment and levels are left out. Its PAW file is pslibrary's, regenerated with an added f projector that was set by agreement with VASP.", "Sm's empty 4f level may really lie below the conduction band, and narrow the gap.", "In our tests on oxides, the gap in r²SCAN with a U missed measured ones by 0.5 eV on average, and was about as often too wide as too narrow.", "r²SCAN+U can choose the wrong magnetic order, or give one to a crystal that really has none."], "caution": "The crystal's structure or ground state is in some doubt; see the notes after the results.", "values": {"filled_shells": {"Sm 5d": {"electrons_per_atom": 1.1, "centre_eV": -3.52, "lower_mark_eV": -6.6, "upper_mark_eV": -1.5}, "Co 3d": {"electrons_per_atom": 7.2, "centre_eV": -2.38, "lower_mark_eV": -5.0, "upper_mark_eV": -0.2}, "B 2p": {"electrons_per_atom": 1.1, "centre_eV": -5.83, "lower_mark_eV": -8.1, "upper_mark_eV": -2.9}, "O 2p": {"electrons_per_atom": 4.9, "centre_eV": -3.68, "lower_mark_eV": -7.7, "upper_mark_eV": -1.1}}, "shares_within_0.3_eV_of_the_valence_band_top_percent": {"Co 3d": 56, "O 2p": 41, "B 2p": 1, "the rest": 2}, "shares_within_0.3_eV_of_the_conduction_band_bottom_percent": {"Co 3d": 94, "O 2p": 3, "Sm 5d": 1, "B 2p": 1, "the rest": 2}, "shares_of_the_highest_filled_state_percent": {"Co 3d": 65, "O 2p": 32, "B 2p": 1, "the rest": 2}, "shares_of_the_lowest_empty_state_percent": {"Co 3d": 94, "O 2p": 3, "Sm 5d": 1, "B 2p": 1, "the rest": 2}, "other_spins_edge_below_the_valence_band_top_eV": 0.21, "other_spins_edge_above_the_conduction_band_bottom_eV": 1.97, "top_and_bottom_have_opposite_spins": false}, "structure": {"cell": {"a": 8.628, "b": 7.605, "c": 12.416, "beta": 130.78}, "sites": [["Sm", "4e", 0.0531, 0.1863, 0.2359], ["Co", "4e", 0.4708, 0.5912, 0.8727], ["B", "4e", 0.0903, 0.6727, 0.6074], ["B", "4e", 0.1545, 0.596, 1.0002], ["B", "4e", 0.2725, 0.0332, 0.0526], ["B", "4e", 0.3489, 0.5787, 0.2621], ["B", "4e", 0.4819, 0.1862, 0.913], ["O", "4e", 0.0273, 0.7243, 0.9857], ["O", "4e", 0.0894, 0.1077, 0.9147], ["O", "4e", 0.1161, 0.5449, 0.8814], ["O", "4e", 0.207, 0.716, 0.2368], ["O", "4e", 0.2273, 0.5232, 0.6442], ["O", "4e", 0.3159, 0.5342, 0.1321], ["O", "4e", 0.3225, 0.6269, 0.5091], ["O", "4e", 0.3185, 0.085, 0.808], ["O", "4e", 0.428, 0.1526, 0.4289], ["O", "4e", 0.4463, 0.1506, 0.1313]], "relaxed_in": "r²SCAN+U (U = 2.3 eV on Co)", "starting_structure": "a calculated one from the Materials Project"}, "ground_state": {"method": "r²SCAN+U", "program": "our DFT code", "energy_above_hull_meV_per_atom": 0, "magnetic_order_without_4f_moments": "ferromagnetic", "kind_of_order_is_decided_in_this_method": false}, "notes_on_the_results": {"notes": ["The remaining notes are on the crystal's structure and ground state.", "The magnetic order is undecided, since the lowest states are too close to rank with confidence.", "The electrons with a U may settle in several states, and this is the lowest that a search found in this cell."]}, "run_times": {"this_property": ["Our DFT code, r²SCAN+U single point with density of states (68 atoms, 36 k-points, 336-point k-mesh for the density of states, spin-polarised): 8.1 min on 16 vCPUs (Intel Xeon)."]}}